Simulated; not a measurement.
{"formula": "C14H18Cl2N2PdS2", "space_group": "P2_1/c", "property": "orbital make-up of the electronic states", "method": {"name": "r²SCAN+rVV10, with Löwdin's projections of the states", "program": "our DFT code", "known_error": "In our tests on 61 crystals, our DFT code and VASP agreed within 0.05 eV on a centre and 1 point on a share nine times in ten, but another choice of orbitals often changes a share by 10 to 60% of itself, and typically moves a centre by 0.1 eV, or by 0.3 for an early metal's d and 0.7 for a metal's p."}, "notes": ["Our DFT code projects the states on free atoms' orbitals, made orthogonal by Löwdin's method, and our own script averages over energy, so counts and shares are approximate.", "A shell's centre is the mean energy of the middle 80% of its filled states, over all its element's atoms, and its marks are the means around their 10% and 90% points. Its count includes its share of the bonds, so a formally empty shell has one too.", "Energies are from the valence-band top, and states are counted down to −12 eV. A shell may have gaps between its marks, so its centre is a mean and needn't be a level. Weight in a distant band can pull a mark far out, and the centre too.", "The shares of the highest filled and the lowest empty state are means over any states that are degenerate with them. Those within 0.3 eV can differ, since a flatter band nearby can outweigh that state.", "The rest of the states lies in shells that aren't named, such as most elements' outer s, or in no orbital, as between the atoms. Most metals' empty p shells aren't projected on, so their neighbours' counts and shares take in part of that weight."], "caution": "Some of these results are doubtful; see the notes after them.", "structure": {"cell": {"a": 14.415, "b": 7.845, "c": 7.472, "beta": 101.91}, "sites": [["N", "4e", 0.0818, 0.0757, 0.2478], ["H", "4e", 0.0387, 0.1462, 0.3129], ["H", "4e", 0.0985, 0.5342, 0.8213], ["H", "4e", 0.1006, 0.0863, 0.7513], ["H", "4e", 0.2401, 0.5747, 0.2153], ["H", "4e", 0.2439, 0.5554, 0.6943], ["H", "4e", 0.323, 0.6729, -0.0041], ["H", "4e", 0.3738, 0.7372, 0.2245], ["H", "4e", 0.3863, 0.1055, 0.1568], ["H", "4e", 0.4445, 0.7369, 0.057], ["Pd", "2a", 0, 0, 0], ["C", "4e", 0.1632, 0.1541, 0.7308], ["C", "4e", 0.1643, 0.1689, 0.2284], ["C", "4e", 0.2428, 0.0629, 0.7102], ["C", "4e", 0.2451, 0.0827, 0.2025], ["C", "4e", 0.3239, 0.1482, 0.684], ["C", "4e", 0.3242, 0.1732, 0.1803], ["C", "4e", 0.387, 0.6719, 0.1035], ["S", "4e", 0.4272, 0.0433, 0.6539], ["Cl", "4e", 0.0779, 0.7399, 0.0328]], "relaxed_in": "r²SCAN+rVV10", "starting_structure": "a measured one from the Crystallography Open Database"}, "values": {"filled_shells": {"N 2p": {"electrons_per_atom": 3.9, "centre_eV": -7.05, "lower_mark_eV": -9.5, "upper_mark_eV": -3.2}, "H 1s": {"electrons_per_atom": 0.6, "centre_eV": -6.43, "lower_mark_eV": -10.0, "upper_mark_eV": -3.6}, "Pd 4d": {"electrons_per_atom": 8.8, "centre_eV": -2.09, "lower_mark_eV": -5.1, "upper_mark_eV": -0.9}, "C 2p": {"electrons_per_atom": 2.9, "centre_eV": -5.33, "lower_mark_eV": -9.7, "upper_mark_eV": -1.6}, "S 3p": {"electrons_per_atom": 3.9, "centre_eV": -2.99, "lower_mark_eV": -6.7, "upper_mark_eV": -0.2}, "Cl 3p": {"electrons_per_atom": 5.5, "centre_eV": -2.77, "lower_mark_eV": -4.6, "upper_mark_eV": -1.1}}, "shares_within_0.3_eV_of_the_valence_band_top_percent": {"S 3p": 45, "C 2p": 39, "Pd 4d": 5, "N 2p": 3, "H 1s": 3, "Cl 3p": 2, "the rest": 2}, "shares_within_0.3_eV_of_the_conduction_band_bottom_percent": {"Pd 4d": 41, "Cl 3p": 21, "N 2p": 16, "C 2p": 12, "S 3p": 2, "H 1s": 1, "the rest": 8}, "shares_of_the_highest_filled_state_percent": {"S 3p": 50, "C 2p": 40, "N 2p": 5, "H 1s": 3, "the rest": 2}, "shares_of_the_lowest_empty_state_percent": {"Pd 4d": 40, "Cl 3p": 20, "N 2p": 15, "C 2p": 15, "S 3p": 2, "H 1s": 1, "the rest": 8}}, "ground_state": {"method": "r²SCAN+rVV10", "program": "our DFT code", "energy_above_hull_meV_per_atom": 181, "magnetic_order": "none"}, "notes_on_the_results": {"notes": ["What a shell has below the lowest energy that is counted, as in the 2s bands of N, O and F, is left out, so its count can be short. That limit may run through a band here, so the marks and centres of H 1s may depend on it.", "The remaining notes are on the crystal's structure and ground state.", "In our tests on crystals of molecules, so narrow a gap in r²SCAN+rVV10 was typically 25 to 40% narrower than HSE06's."]}, "run_times": {"this_property": ["Our DFT code, r²SCAN+rVV10 single point with density of states (78 atoms, 48 k-points, 224-point k-mesh for the density of states): 2.9 min on 16 vCPUs (Intel Xeon)."]}}